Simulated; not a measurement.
{"formula": "Ba2EuMoO6", "space_group": "Fm-3m", "property": "relaxed structure and formation energy", "method": {"name": "r²SCAN", "program": "dft", "known_error": "On oxides and halides in our tests, it missed measured formation enthalpies by 0.07 eV per atom and volumes by 1% on average. Its competing phases and elements may have used any of our builds. Put on one zero, their energies agreed within 0.13 meV per atom in nine of ten, but about one magnetic run in fifty ended in another state."}, "notes": ["A learned potential took the relaxation's first steps, and DFT finished it. No distortion of lower symmetry was looked for, except any that an order of spins or orbitals brings, so the crystal may be unstable against one.", "The hull is built from a list of measured and predicted phases of these elements, in the same method. Most of those were relaxed by a learned potential and then loosely by DFT, which in a few left the potential's cell as it was.", "In our tests the cohesive energies of 22 transition metals missed by 0.4 eV per atom on average, and a compound carries its elements' errors in proportion.", "The formation energy is relative to bcc Ba, distorted bcc Eu (antiferromagnetic in r²SCAN), bcc Mo and O₂ molecules.", "The relaxed crystal is itself among the listed phases, one from the Materials Project.", "r²SCAN can make the volume of a compound of divalent Eu 5% too small. It also binds trivalent Eu too weakly, by about 0.6 eV for each Eu atom beyond its usual error, in our test against measurement.", "r²SCAN can choose the wrong magnetic order in a metal."], "caution": "Some of these results are doubtful; see the notes after them.", "values": {"formation_energy_eV_per_atom": -2.913, "energy_above_hull_meV_per_atom": 7, "cohesive_energy_eV_per_atom": 5.81, "band_gap_eV": 0.0, "states_at_fermi_level_per_eV_per_atom": 0.35, "unenhanced_sommerfeld_coefficient_mJ_per_K2_per_mol_of_atoms": 0.81, "density_g_per_cm3": 6.65, "volume_Å3_per_atom": 15.44, "magnetic_order": "ferromagnetic", "kind_of_order_is_decided_in_this_method": true, "net_moment_μB_per_formula_unit": 7.0, "dimensions_of_bonding": 3, "is_polar": false, "nearest_neighbours_Å": {"Mo–O": 1.94, "Eu–O": 2.32, "Ba–O": 3.02}, "neighbours": {"Ba": "12 O at 3.02 Å [BaO₁₂ cuboctahedron]", "Eu": "6 O at 2.32 Å [EuO₆ octahedron]", "Mo": "6 O at 1.94 Å [MoO₆ octahedron]", "O": "1 Mo at 1.94 Å, 1 Eu at 2.32 Å and 4 Ba at 3.02 Å"}, "shortest_distances_of_other_pairs_Å": {"Ba–Eu": 3.69, "Ba–Mo": 3.69}, "lowest_mixture_of_other_formulas": [{"formula": "Ba2MoO5", "space_group": "Pna2_1", "share_of_atoms": 0.667, "formation_energy_eV_per_atom": -2.823, "structure_is_by_analogy": true}, {"formula": "Eu6O7", "space_group": "C2/m", "share_of_atoms": 0.217, "formation_energy_eV_per_atom": -3.15, "structure_is_from": "our own calculations"}, {"formula": "Ba2MoO4", "space_group": "I4/mmm", "share_of_atoms": 0.117, "formation_energy_eV_per_atom": -2.705, "structure_is_from": "Alexandria"}], "energy_above_that_mixture_meV_per_atom": -32}, "structure": {"cell": {"a": 8.516}, "sites": [["Ba", "8c", 0.25, 0.25, 0.25], ["Eu", "4a", 0, 0, 0], ["Mo", "4b", 0.5, 0.5, 0.5], ["O", "24e", 0.272, 0, 0]], "relaxed_in": "r²SCAN", "before_relaxation": {"source": "a calculated one from the Materials Project", "space_group": "Fm-3m", "cell": {"a": 8.543}, "sites": [["Ba", "8c", 0.25, 0.25, 0.25], ["Eu", "4a", 0, 0, 0], ["Mo", "4b", 0.5, 0.5, 0.5], ["O", "24e", 0.2729, 0, 0]]}}, "notes_on_the_results": {"notes": ["The states at the Fermi level are averaged over about 0.1 eV. Its bands overlap so little that this average may be what gives it most of them, so they and the Sommerfeld coefficient are only rough.", "Through its 12 O, Ba shares faces with 6 Ba, 4 Eu and 4 Mo, and corners with 12 Ba. Through its 6 O, Eu shares faces with 8 Ba, and corners with 6 Mo. Through its 6 O, Mo shares faces with 8 Ba, and corners with 6 Eu.", "The crystal lies 7 meV per atom above another structure of this formula, one built by analogy with a form of Ba₂GdMoO₆, in space group P-1. That structure has a formation energy of −2.920 eV per atom and 15.4 Å³ per atom, and is listed with 10 atoms in its primitive cell. On its own mesh of k-points, that structure's gap is zero in r²SCAN (a full calculation may find another magnetic order, and a gap that differs by about 1 eV).", "Its Eu has a moment of about 6 μB, which marks it as trivalent, or nearly so. The real trivalent ion has no moment in its ground state, since its orbital moment, which is left out here, cancels its spin. r²SCAN also puts its one empty majority-spin 4f level at or just above the Fermi level, which closes any real gap or makes it far too narrow.", "It has no gap, as the valence and conduction bands overlap, by at least 0.08 eV. r²SCAN puts europium's filled 4f states too high, which often closes a gap, and then makes its magnetic order unreliable. In that functional the crystal's electrons nearly fill whole bands, so the real one may well be a semiconductor."]}, "run_times": {"relaxation_and_ground_state": ["r²SCAN single point, 11 runs (spin-polarised): from 14 s (10 atoms, 4×4×4 k-mesh) to 57 s (20 atoms, 64 k-points, light settings) on 4 vCPUs (Intel Xeon), summing to 4.5 min.", "r²SCAN single point, 2 runs (40 atoms, spin-polarised): 2.0 min (64 k-points, light settings) and 2.4 min (128 k-points) on 16 vCPUs (Intel Xeon).", "r²SCAN relaxation, 4 runs (spin-polarised): from 12 s (10 atoms, 6×6×6 k-mesh, 5 steps) to 11 min (40 atoms, 100 k-points, 6 steps) on 16 vCPUs, summing to 16 min.", "r²SCAN single point, 4 runs (spin-polarised, light settings): from 11 s (10 atoms, 4×4×4 k-mesh) to 24 s (20 atoms, 64 k-points) on 4 vCPUs (Intel Xeon), summing to 69 s.", "r²SCAN single point, 3 runs (20 atoms, spin-polarised): from 9 s to 18 s (both of those: 256 k-points) on 16 vCPUs, summing to 40 s.", "r²SCAN relaxation, 2 runs (20 atoms, 108 k-points, spin-polarised, 4 steps): 10 to 19 s each on 16 vCPUs.", "r²SCAN single point with band energies, 2 runs (10 atoms, 8×8×8 k-mesh, spin-polarised): 19 s (bands at 145 k-points) and 37 s (bands at 25 k-points) on 16 vCPUs.", "Together these used 6.2 vCPU-hours."]}}